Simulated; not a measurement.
{"formula": "SnTe2", "space_group": "R-3m", "property": "optical response and colour of a metal", "method": {"name": "r²SCAN+rVV10", "program": "dft", "known_error": "In our tests on 21 metals, its reflectance near 633 nm missed the measured one by 4 percentage points in the median, but by 19 to 28 in copper, TiN and AuAl₂, and in an earlier test by 38 in VN."}, "notes": ["The spectrum is that of independent particles, without local fields or spin–orbit coupling. The free electrons' damping isn't calculated, but taken as 0.1 eV. The transitions between bands are smeared by 0.1 eV, and their lifetimes, which would smooth peaks and dips, are left out.", "A reflectance is a flat surface's at normal incidence, and the colour is that of its mirror reflection in daylight. They and ε are means over polarisations. The film is free-standing and has that mean ε, and the sunlight is AM1.5G. The sphere is far smaller than the wavelength, and a value for a range is a mean over photon energy. The dip is the lowest clear local minimum from 390 to 750 nm, and its place is only rough.", "Local fields would change ε most for light polarised perpendicular to its layers.", "The lowest plasmon is taken as the first energy at which ε₁ rises through zero with an ε₂ under 2, or under 5 if that zero is sharp. The strongest peak of energy loss can lie far higher. Over 8 eV ε₁ often grazes zero, so the plasmon can be many eV wide, and another zero could have counted. Its energy hasn't been tested against measurement."], "values": {"unscreened_plasma_energy_of_free_electrons_eV": 2.73, "least_unscreened_plasma_energy_over_polarisations_eV": 2.47, "polarisation_of_plasmon_and_onset": "along c", "lowest_plasmon_eV": 15.62, "interband_onset_eV": null, "reflectance_percent": {"450 nm": 31, "550 nm": 45, "633 nm": 48, "650 nm": 49}, "permittivity_at_633_nm": {"ε1": -0.01, "ε2": 13}, "dip_in_reflectance": {"wavelength_nm": 450, "reflectance_percent": 31}, "interband_ε2": {"0.5 eV": 27, "0.75 eV": 35, "1 eV": 37, "1.25 eV": 26, "1.5 eV": 20, "2 eV": 13, "3 eV": 11, "5 eV": 7.5}, "plasmonic_quality_−ε1/ε2_at_633_nm": 0.0, "colour_CIELAB": {"L*": 72, "a*": -2, "b*": 14, "C*": 14}, "sunlight_absorbed_by_an_opaque_piece_percent": 50, "daylight_through_a_10_nm_film_percent": 38, "width_of_hyperbolic_range_eV": 0.0, "absorption_of_a_small_sphere_in_water_um2_per_um3": {"400 to 700 nm": 16, "700 to 1350 nm": 5.6}, "mean_interband_ε2_from_800_to_2500_nm": 32}, "structure": {"cell": {"a": 4.181, "c": 37.547}, "sites": [["Sn", "6c", 0, 0, 0.0811], ["Te", "6c", 0, 0, 0.2061], ["Te", "6c", 0, 0, 0.3679]], "relaxed_in": "r²SCAN+rVV10", "starting_structure": "a calculated one from the Open Quantum Materials Database"}, "ground_state": {"method": "r²SCAN+rVV10", "program": "dft", "energy_above_hull_meV_per_atom": 49, "magnetic_order": "none"}, "notes_on_the_results": {"notes": ["The free electrons' plasma energy is 2.73 eV (2.5 across c and 3.2 along c). The plasmon is given for light polarised along c, where the crystal conducts best. That polarisation's ε₁ first rises through zero at 0.38 eV, but with an ε₂ of 25 that is too damped to count as a plasmon. The lowest zero that is sharp, or has little loss, is the plasmon at 15.62 eV.", "Up to 8 eV, the mean ε₂ of the transitions between bands has local peaks of 39 at 0.7 eV, 22 at 3.6 eV and 5.0 at 7.2 eV. For light polarised along c, the ε₂ of the transitions between bands is already over 1 at 0.3 eV, the lowest energy that is looked at, so no onset is given. A clear window, in which it stays under 1 just above the plasmon, is looked for only where the plasmon lies under 5 eV.", "At 633 nm, by axis, ε is 3.6 + 12i across c and −7.1 + 15i along c. Depending on the polarisation, it reflects 41% across c and 60% along c, a contrast of 19 points.", "Between 0.5 and 5 eV, a small sphere of it in water absorbs with its most prominent peak at 2.53 eV, where its cross-section for each volume is 25 μm² per μm³ and ε is −1.8 + 5.7i for the polarisation that absorbs most. By 5 eV that cross-section has risen further, to 65. The sphere's plasmon needs ε₁ near −3.5 and a small ε₂.", "From 1.13 eV to 2.63 eV, ε₁ is negative for one polarisation and positive for another, and that is the widest of several such stretches. But to count as hyperbolic it has to be larger in size than ε₂ in both, and no such range is 0.05 eV wide. Within that stretch it comes nearest at 2.28 eV, where ε is 6.5 + 11i across c and −5.8 + 9.3i along c.", "The remaining notes are on the crystal's structure and ground state.", "Another structure of this formula, one built by analogy with a form of SnS₂, in space group P6_3mc, lies 6 meV per atom below the crystal."]}, "run_times": {"this_property": ["r²SCAN+rVV10 single point with independent-particle optics (6 atoms, 392 k-points, 99 bands, k·p interpolation between the k-points): 1.9 min on 4 vCPUs (Intel Xeon)."]}}